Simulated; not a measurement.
{"formula": "YGa2BO6", "space_group": "C2/c", "property": "refractive index and optical absorption", "method": {"name": "r²SCAN by independent particles, moved to HSE06's gap, without excitons, local fields, phonons or spin–orbit coupling", "program": "dft", "known_error": "In our tests on 54 crystals with direct gaps over 1.2 eV, it missed the refractive index measured below the gap by 3% on average, while Abbe numbers were about a quarter too high, and absorption near the edge was often only half the measured."}, "notes": ["The remaining notes are on the crystal's structure and ground state.", "The gap in r²SCAN is typically 20 to 30% too narrow, by our tests."], "values": {"refractive_index_at_long_wavelengths": 1.79, "electronic_permittivity": 3.2, "refractive_index_at_589_nm": 1.81, "refractive_index_at_589_nm_by_polarisation": {"nearly perpendicular to the bc plane": 1.78, "along b": 1.81, "at 6° from c": 1.84}, "birefringence_at_long_wavelengths": 0.056, "birefringence_at_589_nm": 0.058, "abbe_number": 52, "onset_of_direct_absorption_at_1_per_μm_eV": 5.54, "onset_above_band_gap_eV": 0.17, "onset_of_direct_absorption_at_10_per_μm_eV": 6.32, "direct_absorption_at_589_nm_per_μm": 0, "efficiency_of_an_ideal_solar_cell_0.5_μm_thick_by_direct_absorption_percent": 0.0}, "structure": {"cell": {"a": 10.333, "b": 8.498, "c": 5.88, "beta": 117.74}, "sites": [["Y", "4e", 0, 0.1737, 0.25], ["Ga", "8f", 0.1984, 0.433, 0.1473], ["B", "4e", 0, 0.8221, 0.25], ["O", "8f", 0.0859, 0.2636, 0.9843], ["O", "8f", 0.0994, 0.0755, 0.6931], ["O", "8f", 0.1631, 0.4021, 0.4277]], "relaxed_in": "r²SCAN", "starting_structure": "a calculated one from the Alexandria database"}, "ground_state": {"method": "r²SCAN", "program": "dft", "energy_above_hull_meV_per_atom": 83, "magnetic_order": "none"}, "notes_on_the_results": {"notes": ["Every transition is moved up by 1.18 eV, which makes the least direct gap 5.43 eV, as in HSE06. The band gap in HSE06 is 5.37 eV, and without phonons nothing is absorbed between the two.", "The transition across r²SCAN's least direct gap, at Γ, is allowed: its Kane energy 2|p|²/m is 1.33 eV, as a mean over polarisations.", "Some polarisation reaches 1 per μm at 5.44 eV, and at 5.81 eV all of them do, a spread of 0.37 eV. The first polarisation lies at 52° from a and the last along b, 90° apart.", "Up to 12 eV, the mean ε₂, smoothed by 0.1 eV, has a peak of 3.7 at 10.5 eV.", "The onsets share the error of HSE06's gap. In our tests on crystals other than halides to which it gave 4 to 6 eV, HSE06 missed 14 measured band gaps by 0.4 eV on average, nearly always too narrow, and 28 edges of absorption by as much, either way."]}, "run_times": {"this_property": ["HSE06 single point with band energies (20 atoms, 30 k-points, bands at 6 k-points): 28 s on 16 vCPUs (AMD EPYC).", "r²SCAN single point with independent-particle optics, 2 runs (20 atoms, 75 k-points): 18 s (1 k-point for the optics, 43 empty bands) and 7.9 min (63 empty bands, k·p interpolation between the k-points) on 4 vCPUs (AMD EPYC).", "Together these used 40 vCPU-minutes."]}}